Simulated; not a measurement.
{"material": "monolayer WSe₂ on Ti(0001)", "family": "contacts to monolayer semiconductors", "design": {"channel": "WSe2", "contact": "Ti", "face": null}, "system": "monolayer WSe₂ on Ti(0001)", "channel": "WSe₂", "contact": "Ti", "contact_structure": "hcp", "contact_face": "(0001)", "method": "One unstrained sheet on a slab of the contact, relaxed in r²SCAN+rVV10 by our DFT code, with 0.1 eV of Gaussian smearing, from a structure that the learned potential PET-MAD had chosen and relaxed. The free sheet's HSE06 band edges, with spin–orbit shifts from r²SCAN in VASP, are placed by the electrostatic potential at the sheet's innermost atoms. The values are the cells' weighted mean.", "check_against_measurements": {"summary": "Against published spectra of 18 monolayers on clean conductors (such as those of Bruix et al.), hole barriers were 0.20 eV off (root mean square, and 0.64 at worst), and the change from one channel to another 0.13 eV off, while three monolayer transistors' electron barriers (Xing et al. and Liu et al.) were 0.16 to 0.63 eV under the calculated ones. The change from one contact to another is much less sure: in those spectra it was 0.23 eV off, no better than predicting no change (0.20), and in devices, mostly of thicker flakes that were calculated as one sheet, it was 0.34 eV off against 0.42, a gain that rests on one laboratory's series, with only 5 of 14 large calculated changes measured at half their size or more. One more measured contact gave no result, as its relaxation didn't settle. A later comparison, with one spectrum each of MoSSe, WSSe, PtTe₂, phosphorene, arsenene and PbI₂ (such as that of Sakano et al.), was worse: their hole barriers were 0.38 eV off (0.73 for phosphorene), and a change of channel 0.41 eV, against 0.73 for predicting none. Beyond those, only the dichalcogenides of Mo and W, PtSe₂, InSe and GaSe were compared. The other properties, the metallic compounds and most of the other contacts weren't.", "properties": {"electron barrier": {"bar": "missed, with an error of 0.23 eV in a change of contact in spectra, against 0.20 for predicting no change, though it met the bar in devices and, over all the spectra, for a change of channel", "least_change_taken_as_resolved": "0.45 eV"}, "hole barrier": {"bar": "missed, with an error of 0.23 eV in a change of contact in spectra, against 0.20 for predicting no change, though it met the bar in devices and, over all the spectra, for a change of channel", "least_change_taken_as_resolved": "0.45 eV"}}, "failed": {"a barrier's change between two contacts, against spectra": "an error in a change of 0.23 eV, against a bar of 0.40 and 0.20 for predicting no change, though it beat that against devices"}}, "limits": "This is an ideal, clean and static contact to an undoped sheet, unlike a metal that is evaporated straight onto one. The free sheet's edges are moved rigidly, which leaves out the contact's screening of the gap and the mixing of their states. Barriers read from transistors can be far lower. Only pure Fe, Co and Ni have spin, and no charge density wave is looked for, though a contact's free top layer can relax into one. The sheet can shift one thin slab's work function by up to about 0.3 eV.", "caution": "Some of these results are doubtful; see the notes after them.", "definitions": "The electron barrier is the sheet's conduction edge less the Fermi level, and the hole barrier the Fermi level less its valence edge. The spacing is between the two facing planes of atoms. The work of separation parts the two without letting either relax.", "free_sheet": {"structure": "2H", "lattice_A": [3.299, 3.299], "ionisation_energy_eV": 5.229, "electron_affinity_eV": 3.48}, "values": {"electron_barrier_eV": 0.747, "hole_barrier_eV": 1.002, "work_function_of_slab_underside_eV": 4.659, "vacuum_level_change_on_adding_sheet_eV": -0.455, "rigid_work_of_separation_J_per_m2": 1.491, "spacing_between_outer_planes_A": 2.388}, "cells": [{"contact_thickness": "4 planes", "contact_strains": [-0.0064, -0.0064], "area_A2": 65.97, "weight": 0.5, "values": {"electron_barrier_eV": 0.743, "hole_barrier_eV": 1.007, "work_function_of_slab_underside_eV": 4.647, "vacuum_level_change_on_adding_sheet_eV": -0.446, "rigid_work_of_separation_J_per_m2": 1.467, "spacing_between_outer_planes_A": 2.393}, "largest_force_eV_per_A": 0.017, "structure_from_learned_potential": {"cell_A": [[-1.649, 8.57, 0.0], [-6.598, -5.714, 0.0], [0.0, 0.0, 26.624]], "symbols": ["W", "Se", "Se", "W", "Se", "Se", "W", "Se", "Se", "W", "Se", "Se", "W", "Se", "Se", "W", "Se", "Se", "W", "Se", "Se", "Ti", "Ti", "Ti", "Ti", "Ti", "Ti", "Ti", "Ti", "Ti", "Ti", "Ti", "Ti", "Ti", "Ti", "Ti", "Ti", "Ti", "Ti", "Ti", "Ti", "Ti", "Ti", "Ti", "Ti", "Ti", "Ti", "Ti", "Ti", "Ti", "Ti", "Ti", "Ti", "Ti", "Ti", "Ti", "Ti"], "positions_A": [[-5.464, -3.178, 17.976], [-5.482, -1.257, 19.624], [-5.456, -1.283, 16.299], [-7.129, -0.315, 17.927], [-7.112, 1.586, 19.584], [-7.114, 1.584, 16.152], [-3.812, -0.311, 17.978], [-3.814, 1.602, 19.615], [-3.789, 1.556, 16.218], [-5.458, 2.52, 17.925], [-5.461, 4.417, 19.62], [-5.447, 4.454, 16.294], [-0.504, -0.304, 17.924], [-0.525, 1.578, 19.613], [-0.496, 1.628, 16.218], [-2.164, 2.539, 17.947], [-2.15, 4.437, 19.613], [-2.202, 4.439, 16.216], [-3.805, 5.399, 17.974], [-3.788, 7.312, 19.624], [-3.83, 7.31, 16.29], [-1.053, 5.706, 13.985], [-3.269, 3.834, 13.853], [-0.536, 2.817, 13.846], [-5.501, 1.939, 13.989], [-2.782, 0.95, 13.843], [-0.022, -0.038, 13.999], [-4.986, -0.98, 13.818], [-3.844, 6.699, 13.821], [-6.013, 4.733, 13.826], [-6.598, -1.27, 11.607], [-2.199, 2.539, 11.607], [-6.048, -4.126, 11.607], [-4.398, 0.635, 11.607], [-1.649, -0.317, 11.607], [-7.147, 1.587, 11.607], [-3.849, -2.222, 11.607], [-2.749, 5.396, 11.607], [-4.948, 3.492, 11.607], [-1.1, 5.714, 9.187], [-3.299, 3.809, 9.187], [-0.55, 2.857, 9.187], [-5.498, 1.904, 9.187], [-2.749, 0.952, 9.187], [0.0, 0.0, 9.187], [-4.948, -0.952, 9.187], [-3.849, 6.666, 9.187], [-6.048, 4.761, 9.187], [-6.598, -1.27, 7.0], [-2.199, 2.539, 7.0], [-6.048, -4.126, 7.0], [-4.398, 0.635, 7.0], [-1.649, -0.317, 7.0], [-7.147, 1.587, 7.0], [-3.849, -2.222, 7.0], [-2.749, 5.396, 7.0], [-4.948, 3.492, 7.0]]}, "structure_after_dft": {"cell_A": [[-1.649, 8.57, 0.0], [-6.598, -5.714, 0.0], [0.0, 0.0, 26.624]], "symbols": ["W", "Se", "Se", "W", "Se", "Se", "W", "Se", "Se", "W", "Se", "Se", "W", "Se", "Se", "W", "Se", "Se", "W", "Se", "Se", "Ti", "Ti", "Ti", "Ti", "Ti", "Ti", "Ti", "Ti", "Ti", "Ti", "Ti", "Ti", "Ti", "Ti", "Ti", "Ti", "Ti", "Ti", "Ti", "Ti", "Ti", "Ti", "Ti", "Ti", "Ti", "Ti", "Ti", "Ti", "Ti", "Ti", "Ti", "Ti", "Ti", "Ti", "Ti", "Ti"], "positions_A": [[-5.424, -3.167, 18.0], [-5.477, -1.256, 19.65], [-5.442, -1.291, 16.276], [-7.092, -0.314, 17.938], [-7.103, 1.595, 19.586], [-7.102, 1.589, 16.147], [-3.816, -0.328, 18.004], [-3.81, 1.61, 19.615], [-3.789, 1.564, 16.221], [-5.456, 2.554, 17.935], [-5.442, 4.424, 19.645], [-5.427, 4.47, 16.266], [-0.511, -0.318, 17.933], [-0.51, 1.582, 19.61], [-0.483, 1.627, 16.225], [-2.155, 2.546, 17.965], [-2.14, 4.45, 19.613], [-2.186, 4.452, 16.22], [-3.811, 5.427, 17.998], [-3.782, 7.326, 19.647], [-3.836, 7.32, 16.267], [-1.063, 5.702, 13.921], [-3.233, 3.861, 13.821], [-0.546, 2.77, 13.813], [-5.51, 1.936, 13.924], [-2.831, 0.986, 13.81], [-0.027, -0.026, 13.945], [-4.97, -0.983, 13.769], [-3.86, 6.704, 13.771], [-6.008, 4.761, 13.776], [-6.598, -1.27, 11.623], [-2.199, 2.539, 11.623], [-6.048, -4.126, 11.623], [-4.398, 0.635, 11.623], [-1.649, -0.317, 11.623], [-7.147, 1.587, 11.623], [-3.849, -2.222, 11.623], [-2.749, 5.396, 11.623], [-4.948, 3.492, 11.623], [-1.1, 5.714, 9.196], [-3.299, 3.809, 9.196], [-0.55, 2.857, 9.196], [-5.498, 1.904, 9.196], [-2.749, 0.952, 9.196], [0.0, 0.0, 9.196], [-4.948, -0.952, 9.196], [-3.849, 6.666, 9.196], [-6.048, 4.761, 9.196], [-6.598, -1.27, 7.03], [-2.199, 2.539, 7.03], [-6.048, -4.126, 7.03], [-4.398, 0.635, 7.03], [-1.649, -0.317, 7.03], [-7.147, 1.587, 7.03], [-3.849, -2.222, 7.03], [-2.749, 5.396, 7.03], [-4.948, 3.492, 7.03]]}}, {"contact_thickness": "5 planes", "contact_strains": [-0.0064, -0.0064], "area_A2": 65.97, "weight": 0.5, "values": {"electron_barrier_eV": 0.752, "hole_barrier_eV": 0.998, "work_function_of_slab_underside_eV": 4.672, "vacuum_level_change_on_adding_sheet_eV": -0.464, "rigid_work_of_separation_J_per_m2": 1.515, "spacing_between_outer_planes_A": 2.384}, "largest_force_eV_per_A": 0.023, "structure_from_learned_potential": {"cell_A": [[-1.649, 8.57, 0.0], [-6.598, -5.714, 0.0], [0.0, 0.0, 28.972]], "symbols": ["W", "Se", "Se", "W", "Se", "Se", "W", "Se", "Se", "W", "Se", "Se", "W", "Se", "Se", "W", "Se", "Se", "W", "Se", "Se", "Ti", "Ti", "Ti", "Ti", "Ti", "Ti", "Ti", "Ti", "Ti", "Ti", "Ti", "Ti", "Ti", "Ti", "Ti", "Ti", "Ti", "Ti", "Ti", "Ti", "Ti", "Ti", "Ti", "Ti", "Ti", "Ti", "Ti", "Ti", "Ti", "Ti", "Ti", "Ti", "Ti", "Ti", "Ti", "Ti", "Ti", "Ti", "Ti", "Ti", "Ti", "Ti", "Ti", "Ti", "Ti"], "positions_A": [[-4.9, -2.221, 20.32], [-4.883, -0.308, 21.971], [-4.925, -0.309, 18.636], [-6.556, 0.64, 20.325], [-6.557, 2.553, 21.963], [-6.532, 2.506, 18.564], [-3.249, 0.647, 20.271], [-3.268, 2.529, 21.96], [-3.239, 2.58, 18.565], [-4.909, 3.489, 20.294], [-4.895, 5.388, 21.96], [-4.946, 5.388, 18.564], [0.047, 0.614, 20.271], [0.043, 2.511, 21.966], [0.056, 2.547, 18.639], [-1.609, 3.487, 20.323], [-1.627, 5.408, 21.972], [-1.601, 5.381, 18.646], [-3.275, 6.348, 20.275], [-3.259, 8.25, 21.931], [-3.26, 8.247, 18.501], [-1.138, 5.684, 16.164], [-3.287, 3.767, 16.194], [-0.515, 2.827, 16.173], [-5.532, 1.903, 16.19], [-2.774, 0.912, 16.354], [-0.003, 0.036, 16.34], [-4.945, -0.919, 16.168], [-3.8, 6.657, 16.334], [-6.016, 4.786, 16.202], [-6.598, -1.27, 13.945], [-2.199, 2.539, 13.945], [-6.048, -4.126, 13.945], [-4.398, 0.635, 13.945], [-1.649, -0.317, 13.945], [-7.147, 1.587, 13.945], [-3.849, -2.222, 13.945], [-2.749, 5.396, 13.945], [-4.948, 3.492, 13.945], [-1.1, 5.714, 11.589], [-3.299, 3.809, 11.589], [-0.55, 2.857, 11.589], [-5.498, 1.904, 11.589], [-2.749, 0.952, 11.589], [0.0, 0.0, 11.589], [-4.948, -0.952, 11.589], [-3.849, 6.666, 11.589], [-6.048, 4.761, 11.589], [-6.598, -1.27, 9.191], [-2.199, 2.539, 9.191], [-6.048, -4.126, 9.191], [-4.398, 0.635, 9.191], [-1.649, -0.317, 9.191], [-7.147, 1.587, 9.191], [-3.849, -2.222, 9.191], [-2.749, 5.396, 9.191], [-4.948, 3.492, 9.191], [-1.1, 5.714, 7.0], [-3.299, 3.809, 7.0], [-0.55, 2.857, 7.0], [-5.498, 1.904, 7.0], [-2.749, 0.952, 7.0], [0.0, 0.0, 7.0], [-4.948, -0.952, 7.0], [-3.849, 6.666, 7.0], [-6.048, 4.761, 7.0]]}, "structure_after_dft": {"cell_A": [[-1.649, 8.57, 0.0], [-6.598, -5.714, 0.0], [0.0, 0.0, 28.972]], "symbols": ["W", "Se", "Se", "W", "Se", "Se", "W", "Se", "Se", "W", "Se", "Se", "W", "Se", "Se", "W", "Se", "Se", "W", "Se", "Se", "Ti", "Ti", "Ti", "Ti", "Ti", "Ti", "Ti", "Ti", "Ti", "Ti", "Ti", "Ti", "Ti", "Ti", "Ti", "Ti", "Ti", "Ti", "Ti", "Ti", "Ti", "Ti", "Ti", "Ti", "Ti", "Ti", "Ti", "Ti", "Ti", "Ti", "Ti", "Ti", "Ti", "Ti", "Ti", "Ti", "Ti", "Ti", "Ti", "Ti", "Ti", "Ti", "Ti", "Ti", "Ti"], "positions_A": [[-4.901, -2.19, 20.332], [-4.876, -0.292, 21.981], [-4.928, -0.295, 18.601], [-6.559, 0.624, 20.338], [-6.551, 2.561, 21.95], [-6.532, 2.517, 18.555], [-3.253, 0.634, 20.269], [-3.251, 2.535, 21.945], [-3.224, 2.577, 18.558], [-4.896, 3.498, 20.3], [-4.883, 5.402, 21.948], [-4.926, 5.405, 18.552], [0.05, 0.648, 20.272], [0.065, 2.521, 21.979], [0.081, 2.563, 18.6], [-1.567, 3.497, 20.333], [-1.62, 5.408, 21.985], [-1.588, 5.375, 18.61], [-3.236, 6.351, 20.275], [-3.247, 8.26, 21.923], [-3.247, 8.254, 18.481], [-1.11, 5.689, 16.11], [-3.296, 3.727, 16.16], [-0.522, 2.864, 16.12], [-5.577, 1.934, 16.156], [-2.775, 0.927, 16.282], [-0.012, 0.03, 16.262], [-4.96, -0.926, 16.113], [-3.813, 6.655, 16.259], [-5.988, 4.812, 16.169], [-6.598, -1.27, 13.945], [-2.199, 2.539, 13.945], [-6.048, -4.126, 13.945], [-4.398, 0.635, 13.945], [-1.649, -0.317, 13.945], [-7.147, 1.587, 13.945], [-3.849, -2.222, 13.945], [-2.749, 5.396, 13.945], [-4.948, 3.492, 13.945], [-1.1, 5.714, 11.604], [-3.299, 3.809, 11.604], [-0.55, 2.857, 11.604], [-5.498, 1.904, 11.604], [-2.749, 0.952, 11.604], [0.0, 0.0, 11.604], [-4.948, -0.952, 11.604], [-3.849, 6.666, 11.604], [-6.048, 4.761, 11.604], [-6.598, -1.27, 9.218], [-2.199, 2.539, 9.218], [-6.048, -4.126, 9.218], [-4.398, 0.635, 9.218], [-1.649, -0.317, 9.218], [-7.147, 1.587, 9.218], [-3.849, -2.222, 9.218], [-2.749, 5.396, 9.218], [-4.948, 3.492, 9.218], [-1.1, 5.714, 7.052], [-3.299, 3.809, 7.052], [-0.55, 2.857, 7.052], [-5.498, 1.904, 7.052], [-2.749, 0.952, 7.052], [0.0, 0.0, 7.052], [-4.948, -0.952, 7.052], [-3.849, 6.666, 7.052], [-6.048, 4.761, 7.052]]}}], "notes_on_the_results": {"notes": ["the sheet is chemically bound, by over 1 J/m², so mixed states may lie in its gap, and the barriers only say where the free sheet's edges would lie"]}, "run_times": ["starting structure from the learned potential PET-MAD, 2 runs (57 to 66 atoms): 30 to 50 s each on 16 vCPUs (AMD EPYC, Intel Xeon).", "r²SCAN+rVV10 relaxation in our DFT code, 2 runs (57 to 66 atoms): 255 to 641 s each on 16 vCPUs (AMD EPYC).", "r²SCAN+rVV10 single point in our DFT code, 2 runs (57 to 66 atoms): 168 to 248 s each on 16 vCPUs (AMD EPYC).", "r²SCAN+rVV10 single points on the whole and its two parts in our DFT code, 2 runs (57 to 66 atoms): 149 to 216 s each on 16 vCPUs (AMD EPYC)."]}